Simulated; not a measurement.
{"formula": "C8H10N6O2", "space_group": "P2_1/c", "property": "spin–orbit splittings at the band edges", "method": {"name": "r²SCAN with spin–orbit coupling", "program": "dft", "known_error": "In our tests on 11 semiconductors with no atom heavier than tellurium, r²SCAN's split-off energies were typically 5% under the measured ones (in Carrier and Wei, arXiv:cond-mat/0403409), while its gaps are usually too narrow, and its spin splittings have had only one test against measurement (Sakano et al., arXiv:1205.3005)."}, "notes": ["The bands, and so the gap, were made self-consistent with spin–orbit coupling, with no atom moved.", "The crystal has an inversion, which with time reversal keeps every level twofold, so no band's spins are split.", "Coordinates of k are in the reciprocal axes of the conventional cell.", "The remaining notes are on the crystal's structure and ground state.", "In a crystal of molecules, the gap in r²SCAN+rVV10 was typically 35 to 45% narrower than by G₀W₀ in our tests."], "structure": {"cell": {"a": 3.936, "b": 8.959, "c": 13.274, "beta": 94.61}, "sites": [["C", "4e", 0.0405, 0.156, 0.0233], ["C", "4e", 0.0677, 0.6025, 0.5833], ["C", "4e", 0.1913, 0.5991, 0.3166], ["C", "4e", 0.2237, 0.0079, 0.7355], ["H", "4e", 0.0356, 0.1786, 0.8631], ["H", "4e", 0.0829, 0.7618, 0.4625], ["H", "4e", 0.1026, 0.116, 0.7247], ["H", "4e", 0.3167, 0.1731, 0.0322], ["H", "4e", 0.3458, 0.6053, 0.5967], ["O", "4e", 0.2904, 0.7299, 0.3092], ["N", "4e", 0.0541, 0.5486, 0.4015], ["N", "4e", 0.3887, 0.5395, 0.1609], ["N", "4e", 0.4649, 0.0833, 0.4026]], "relaxed_in": "r²SCAN+rVV10", "starting_structure": "a measured one from the Crystallography Open Database"}, "values": {"r²SCAN_gap_without_the_coupling_eV": 2.58, "r²SCAN_gap_with_the_coupling_eV": 2.59, "valence_top_at": "near k = (0.5, 0, −0.33)", "conduction_bottom_at": "zone-boundary point k = (0.5, 0, 0)", "valence_spin_splitting_meV": 0, "valence_spin_splitting_coefficient_α_eV_Å": 0, "conduction_spin_splitting_meV": 0, "conduction_spin_splitting_coefficient_α_eV_Å": 0}, "ground_state": {"method": "r²SCAN+rVV10", "program": "dft", "energy_above_hull_meV_per_atom": 321, "magnetic_order": "none"}, "notes_on_the_results": {"notes": ["Without the coupling, neither edge is a threefold level that lies clear of the other bands, so no split-off energy is given."]}, "run_times": {"this_property": ["r²SCAN single point (52 atoms, 20 k-points): 15 s on 4 vCPUs (Intel Xeon).", "r²SCAN single point (52 atoms, 84 k-points): 8 s on 16 vCPUs (AMD EPYC).", "r²SCAN single point with band energies, 3 runs (52 atoms, 20 k-points): from 13 s (bands at 58 k-points) to 42 s (bands at 72 k-points) on 16 vCPUs, summing to 69 s.", "r²SCAN+SOC single point with band energies (52 atoms, 20 k-points, with a search for the band edges over many further k-points): 15 s on 16 vCPUs (AMD EPYC).", "Together these used 26 vCPU-minutes."]}}